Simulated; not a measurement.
{"formula": "KSn2Br5", "space_group": "I4/mcm", "property": "refractive index and optical absorption", "method": {"name": "r²SCAN+rVV10 by independent particles, moved to HSE06's gap, without excitons, local fields, phonons or spin–orbit coupling", "program": "dft", "known_error": "In our tests on 54 crystals with direct gaps over 1.2 eV, it missed the refractive index measured below the gap by 3% on average, while Abbe numbers were about a quarter too high, and absorption near the edge was often only half the measured."}, "notes": ["The onsets share the error of HSE06's gap. In our tests on 31 oxides and halides of Zn, Cd, Ga, In, Ge, Sn or Sb, HSE06's gap was nearly always narrower than the measured one, by 0.55 eV on average.", "Coordinates of k are in the reciprocal axes of the conventional cell.", "The remaining notes are on the crystal's structure and ground state.", "The gap of a halide in r²SCAN+rVV10 is typically 25 to 35% too narrow, by our tests."], "caution": "Some of these results are doubtful; see the notes after them.", "structure": {"cell": {"a": 8.284, "c": 14.345}, "sites": [["K", "4a", 0, 0, 0.25], ["Sn", "8h", 0.1746, 0.6746, 0], ["Br", "4c", 0, 0, 0], ["Br", "16l", 0.162, 0.662, 0.3609]], "relaxed_in": "r²SCAN+rVV10", "starting_structure": "a calculated one from the Materials Project"}, "values": {"refractive_index_at_long_wavelengths": 2.24, "electronic_permittivity": 5.02, "refractive_index_at_589_nm": 2.38, "refractive_index_at_589_nm_by_polarisation": {"across c": 2.42, "along c": 2.3}, "birefringence_at_long_wavelengths": 0.081, "birefringence_at_589_nm": 0.123, "abbe_number": 11, "onset_of_direct_absorption_at_1_per_μm_eV": 3.24, "onset_above_band_gap_eV": 0.27, "onset_of_direct_absorption_at_10_per_μm_eV": 3.41, "direct_absorption_at_589_nm_per_μm": 0, "efficiency_of_an_ideal_solar_cell_0.5_μm_thick_by_direct_absorption_percent": 2.4}, "ground_state": {"method": "r²SCAN+rVV10", "program": "dft", "energy_above_hull_meV_per_atom": 0, "magnetic_order": "none"}, "notes_on_the_results": {"notes": ["Every transition is moved up by 0.49 eV, which makes the least direct gap 3.15 eV, as in HSE06. The band gap in HSE06 is 2.98 eV, and without phonons nothing is absorbed between the two.", "The transition across r²SCAN+rVV10's least direct gap, at the zone-boundary point k = (0, 0, 1), is forbidden or nearly so: its Kane energy 2|p|²/m is under 0.01 eV. The first transition at that point whose mean Kane energy is 1 eV or more lies 0.12 eV higher.", "Some polarisation reaches 1 per μm at 3.23 eV, and at 3.63 eV all of them do, a spread of 0.40 eV. By axis, it is first reached at 3.23 eV across c and 3.63 eV along c.", "Up to 10 eV, the mean ε₂, smoothed, has a peak of 10 at 5.4 eV.", "Sunlight (AM1.5G) offers 2.0 mA/cm² above the band gap of 2.98 eV, of which a film 500 nm thick on a mirror, with no reflection at its front, absorbs 1.0 by direct transitions. With only the radiative loss of a perfect absorber with that gap, a film's efficiency would be 2.4%.", "Spin–orbit coupling, which is left out, narrows the least direct gap by 0.07 eV, and may move the onsets by as much."]}, "run_times": {"this_property": ["HSE06 single point with band energies (16 atoms, 3×3×3 k-mesh, bands at 5 k-points): 40 s on 16 vCPUs (Intel Xeon).", "r²SCAN+rVV10 single point with independent-particle optics, 2 runs (16 atoms, 32 k-points): 40 s (1 k-point for the optics, 36 empty bands) and 5.4 min (86 empty bands) on 4 vCPUs (AMD EPYC).", "Together these used 35 vCPU-minutes."]}}